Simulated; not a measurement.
{"formula": "Ba2Sr3CaMg2Si4O16", "space_group": "Pm", "property": "band gap under pressure", "method": {"name": "r²SCAN, from cells of slightly less and more volume with the shape and atoms relaxed, at 0 K", "program": "dft", "known_error": "In our tests of r²SCAN on nine mostly stiff crystals without moments, the gap's dE/d ln V was on average 1.0 eV from the measured one and its dE/dP 7 meV per GPa, though a soft crystal's error per GPa can be many times that."}, "notes": ["The remaining notes are on the crystal's structure and ground state.", "The gap in r²SCAN is typically 20 to 30% too narrow, by our tests."], "caution": "Some of these results are doubtful; see the notes after them.", "values": {"gap_slope_with_pressure_meV_per_GPa": 61.4, "gap_slope_with_log_volume_eV": -6.8, "least_direct_gap_slope_with_log_volume_eV": null, "hydrostatic_bulk_modulus_GPa": 111}, "structure": {"cell": {"a": 6.969, "b": 5.479, "c": 9.485, "beta": 90}, "sites": [["Ba", "1a", 0, 0, 0], ["Ba", "1b", 0.0003, 0.5, 0.5001], ["Sr", "1a", 0.3411, 0, 0.668], ["Sr", "1a", 0.6612, 0, 0.3333], ["Sr", "1b", 0.341, 0.5, 0.1655], ["Ca", "1b", 0.6681, 0.5, 0.8341], ["Mg", "1a", 0.5004, 0, 0.9987], ["Mg", "1b", 0.5005, 0.5, 0.5017], ["Si", "1a", 0.23, 0, 0.3336], ["Si", "1a", 0.7723, 0, 0.669], ["Si", "1b", 0.2262, 0.5, 0.8332], ["Si", "1b", 0.7723, 0.5, 0.1644], ["O", "1a", 0.0004, 0, 0.3333], ["O", "1a", 0.0016, 0, 0.6675], ["O", "1a", 0.3249, 0, 0.1752], ["O", "1a", 0.6782, 0, 0.8271], ["O", "1b", 0.0016, 0.5, 0.1659], ["O", "1b", 0.3205, 0.5, 0.6749], ["O", "1b", 0.6776, 0.5, 0.3234], ["O", "1b", 0.9941, 0.5, 0.8336], ["O", "2c", 0.3216, 0.2628, 0.9121], ["O", "2c", 0.3242, 0.2375, 0.413], ["O", "2c", 0.6777, 0.2395, 0.5912], ["O", "2c", 0.6781, 0.2641, 0.0836]], "relaxed_in": "r²SCAN", "starting_structure": "a calculated one from the Alexandria database"}, "ground_state": {"method": "r²SCAN", "program": "dft", "energy_above_hull_meV_per_atom": 7, "band_gap_eV": 5.75, "magnetic_order": "none"}, "notes_on_the_results": {"notes": ["With 2% less and more volume (steps of 0.02 in ln V), and the shape and atoms relaxed, the pressure changes by +2.31 and −2.12 GPa, which is a bulk modulus of 111 GPa. Each 1% of volume changes a by 0.28%, b by 0.36% and c by 0.36%, and the angles too.", "The r²SCAN gap changes by +135 meV when squeezed and by −138 meV when stretched, so dE/d ln V is −6.80 eV and dE/dP is 61.4 meV per GPa.", "The least direct gap is given no slope, since the cell folds the bands of a smaller one.", "Its elastic constants didn't settle whether the structure is mechanically stable, and these results are for it with its symmetry kept."]}, "run_times": {"this_property": ["r²SCAN relaxation in a fixed cell, 7 runs (28 atoms, 120 k-points): from 27 s (1 step) to 60 s (5 steps) on 16 vCPUs (AMD EPYC), summing to 5.2 min.", "r²SCAN single point with band energies, 3 runs (28 atoms, bands at 34 k-points): from 14 s (24 k-points) to 17 s (32 k-points) on 16 vCPUs (AMD EPYC), summing to 47 s.", "Together these used 95 vCPU-minutes."]}}